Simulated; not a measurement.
{"formula": "V4WMo3", "space_group": "Pmmm", "property": "surface energy and work function", "of": {"face": "(0 1 1)", "terminations": ["VW, with VMo at 0.97 Å beneath it as cut", "VMo, with VMo at 0.96 Å and VMo at 1.93 Å beneath it as cut"]}, "method": {"name": "r²SCAN on a slab", "program": "dft", "known_error": "In our r²SCAN tests, work functions were 0.2 eV too low on average and up to 0.7 (37 faces of 16 crystals), and five elements' mean surface energies within 21% of measurement; compounds' are untested."}, "notes": ["The surface stress is rough: in our test on one face of a metal, it went from 0.8 to 1.9 N/m with the mesh and the thickness.", "The cut breaks 27.0 V–Mo (2.65 Å), 13.5 V–V (3.05 to 3.07 Å), 13.5 V–W (2.65 to 2.66 Å), 6.8 Mo–Mo (3.06 Å) and 6.8 W–Mo (3.05 Å) bonds per nm², for the two new faces together.", "The slab's two sides differ, so its energy and stress are their means, and any pair of numbers is in the order of the terminations.", "The slab is bare and stoichiometric. A learned potential (PET-OMat) chose its cut and starting positions, from which r²SCAN relaxed it, with its middle held. A reconstruction may have been missed, and no other thickness was tried.", "The values leave out spin–orbit coupling."], "structure": {"cell": {"a": 3.062, "b": 4.326, "c": 8.646}, "sites": [["V", "1a", 0, 0, 0], ["V", "1c", 0, 0, 0.5], ["V", "2r", 0, 0.5, 0.2512], ["W", "1f", 0.5, 0.5, 0], ["Mo", "1h", 0.5, 0.5, 0.5], ["Mo", "2s", 0.5, 0, 0.2494]], "relaxed_in": "r²SCAN", "starting_structure": "a calculated one from the Alexandria database", "slab": {"atoms": 24, "thickness_A": 11.6, "surface_cell": {"a": 3.06, "b": 9.67, "gamma": 90.0}}}, "values": {"mean_surface_energy_J_per_m2": 3.3, "work_function_eV": [3.96, 3.85], "mean_tensile_surface_stress_averaged_over_directions_N_per_m": 2.5, "outer_atoms_move_out_from_slab_middle_A": [{"V": -0.22, "W": -0.17}, {"V": -0.23, "Mo": -0.18}]}, "ground_state": {"method": "r²SCAN", "program": "dft", "energy_above_hull_meV_per_atom": 3, "magnetic_order": "none"}, "notes_on_the_results": {"notes": ["Another cut of this face gives 3.25 J/m², as the mean of its two sides."]}, "run_times": {"this_property": ["The learned potential PET-OMat, first guess at the structure, which DFT may not use (8 atoms): 8 s on 4 vCPUs (AMD EPYC).", "The learned potential PET-OMat, screening and relaxations of candidate slabs, 3 runs (at most 112 atoms): from 19 s (1 face) to 2.3 min (12 faces) on 16 vCPUs (AMD EPYC), summing to 3.3 min.", "r²SCAN relaxation in a fixed cell, 4 runs (cell with vacuum): from 35 s (16 atoms, 108 k-points, 5 steps) to 97 s (24 atoms, 48 k-points, 6 steps) on 16 vCPUs (Intel Xeon), summing to 4.6 min.", "r²SCAN single point, 7 runs: from 23 s (8 atoms, 1,872 k-points) to 69 s (24 atoms, 108 k-points, cell with vacuum) on 16 vCPUs (Intel Xeon), summing to 5.7 min.", "Together these used 3.6 vCPU-hours.", "These runs were for 4 cuts of its faces together."]}}